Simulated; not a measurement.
{"material": "amorphous SiO₂/largely crystalline HfO₂ with an oxide layer of Sc, at 3.6×10¹⁴ cations/cm²", "family": "thinner and thicker dipole layers between amorphous silica and largely crystalline hafnia", "design": {"dopant": "Sc", "codopant": null, "share": 50, "cations": 4}, "added_cations_1e14_per_cm2": {"Sc": 3.63}, "method": "Learned potentials made this structure. NEP89 quenched the two films, and PET-MAD relaxed them, and then, with every mass set to 25 u, melted the middle of the stack at 5000 K, held it at 3200 K for 4.5 ps, cooled it to 1400 K in 9 ps and then to 100 K, and relaxed it. r²SCAN at 500 eV (PAW, Γ point, dipole correction) then relaxed it for up to 12 steps, towards 0.12 eV/Å. Atoms tagged 0 stayed where the potentials put them, and those tagged 2 moved as one body. The undoped stacks' and crystalline oxides' values were calculated beforehand in the DFT code, with the same PAW files. A threshold shift is the vacuum step of a blank, which is the same stack with a layer of HfO₂, less this stack's. The blank's layer has as many cations as this one. What HSE06 adds to the blank is taken from a blank with eight. No cell was tested for whether bonds still join the silica to the hafnia.", "check_against_measurements": "At this dose the method failed its check. With La, Al and Y, mean shifts from the blank were 0.165 V off, where predicting no shift gives 0.166, though the three came out in the measured order. From the stack with no layer, which wasn't the check's zero, they were 0.05 V off. The measured values were interpolated or scaled from other doses, and the other elements and quantities are unchecked at this one. Measured with Sc alone, in other stacks: −0.05 V for a whole film of its oxide, with fixed charge taken out (Adachi et al., ECS Transactions 11(4), 157, 2007).", "limits": "There is no silicon channel, gate metal or fixed charge, and the layer was put at the interface by hand. The potentials have no explicit long-range electrostatics. PET-MAD's energies favour large dipoles more than r²SCAN's do, so it probably exaggerates differences between layers. The slab's free faces can set its gap. The melt's height is fixed by an assumed volume for each oxide, which the added thickness mostly repeats.", "note": "This is one small glass. Its step scatters from glass to glass by 0.6 to 1.2 V, depending on the layer, so only the mean of many is a prediction. A state's shares are as the DFT code divides it among the atoms, and another division would give other shares.", "zero_of_the_shifts": "The blank only adds HfO₂ to HfO₂, which should shift nothing, yet its vacuum step lies 0.21 ± 0.05 V from that of the stack with no layer, for an unknown cause. So the zero of these shifts is unsure by about that much, and those from the blank were mostly more negative than the measured ones. This layer's mean shift is negative from the blank and positive from the stack with no layer, so the calculation doesn't show which way it moves a threshold.", "threshold_shift_of_all_cells_V": {"mean": -0.007, "standard_error": 0.067, "cells": 128, "mean_from_the_stack_with_no_layer": 0.206}, "r2SCAN": {"vacuum_step_hafnia_less_silica_eV": -2.039, "slab_gap_eV": 4.447, "highest_filled_state_shares": {"O": 0.96, "Si": 0.02, "Hf": 0.01, "Sc": 0.01}, "lowest_empty_state_shares": {"O": 0.43, "Si": 0.0, "Hf": 0.54, "Sc": 0.02}, "threshold_shift_V": -0.277, "largest_force_left_eV_per_angstrom": 0.118, "dopants": {"Sc": {"effective_coordination_number": 4.68, "oxygen_bond_angstrom": 2.084, "share_of_its_oxygens_on_Si": 0.47, "share_of_its_oxygens_on_Hf": 0.65}}, "Si_O_Si_bridges": 42, "oxygens_on_one_Si": 12, "O_O_bonds": 0}, "structure_from_the_learned_potentials": {"cell_angstrom": [10.5, 10.5, 28.0], "elements": "O O Si O Si O O O O O Si Si O O O O O O O Si O O Si O O O O O Si O O O O Si O Si O Si O O Si O O O Si O O O Si O Si Si Si Si Si O O O O O O O O O Si Si Si Si O Si O Si Hf O O O Hf Hf O O O O O O Hf Hf O O O O O O O O O O O O O O O Hf Hf O O Hf Hf O O Hf Hf O O O Hf O O Hf Hf Hf O Hf O O O O O Hf O O Hf Hf O Hf O O O O Hf Hf O O Hf Hf O Sc O O O Sc Sc Sc O O", "tags": "0001001101111000001110110011010100000101011001001011111111001111100000001122122121212221211112212222221121111222212211221121211222112111121211121111111111", "positions_angstrom": [[3.497, 2.172, 6.458], [4.709, 10.22, 8.785], [0.591, 2.062, 8.82], [7.473, 2.597, 9.364], [2.102, 1.363, 6.468], [1.678, 7.81, 5.36], [0.844, 2.001, 10.436], [5.625, 0.9, 10.986], [9.574, 1.588, 8.476], [8.323, 0.58, 10.791], [6.84, 3.955, 9.939], [0.039, 6.649, 12.27], [5.74, 3.689, 11.084], [1.025, 2.388, 5.803], [9.637, 4.157, 6.551], [4.038, 8.484, 6.012], [7.383, 0.137, 8.427], [5.687, 0.768, 6.618], [5.28, 7.721, 10.672], [8.006, 5.275, 12.28], [10.113, 6.448, 10.716], [10.448, 8.305, 9.093], [4.589, 1.003, 9.741], [8.058, 4.716, 10.773], [1.365, 6.654, 7.741], [8.922, 6.267, 8.172], [7.925, 7.815, 10.033], [2.433, 7.911, 9.985], [2.509, 8.99, 6.118], [7.912, 6.009, 15.345], [2.26, 10.498, 5.593], [3.095, 0.898, 10.218], [4.19, 7.248, 8.389], [8.236, 1.189, 9.295], [9.948, 6.637, 5.825], [6.011, 10.142, 7.759], [7.526, 5.428, 6.131], [3.9, 7.16, 9.997], [5.747, 3.474, 6.533], [1.085, 5.405, 15.139], [4.978, 2.168, 7.073], [7.252, 4.339, 13.367], [9.568, 5.416, 12.95], [4.911, 2.234, 8.716], [9.001, 5.64, 6.68], [7.217, 6.703, 12.293], [5.216, 6.1, 6.493], [1.629, 1.094, 8.017], [1.78, 3.983, 14.56], [0.963, 3.523, 8.18], [3.077, 5.671, 12.486], [9.316, 7.18, 9.47], [7.007, 0.359, 11.739], [3.006, 0.573, 13.704], [6.807, 7.871, 11.222], [3.535, 5.825, 10.906], [4.353, 5.864, 13.435], [1.686, 6.66, 12.546], [6.573, 4.87, 8.586], [2.074, 9.091, 7.671], [4.32, 0.851, 14.594], [3.381, 9.467, 13.453], [0.379, 3.096, 14.672], [5.487, 10.187, 16.541], [1.895, 1.052, 11.26], [6.244, 4.941, 6.979], [4.938, 7.596, 7.021], [1.471, 7.997, 8.666], [6.199, 8.6, 7.293], [1.042, 6.544, 6.142], [1.518, 5.007, 5.858], [0.704, 3.779, 6.578], [2.679, 9.854, 18.468], [8.03, 0.166, 18.988], [6.297, 6.626, 20.824], [9.797, 4.103, 20.635], [6.15, 3.888, 18.432], [8.046, 5.511, 21.117], [8.042, 9.39, 22.57], [10.155, 0.489, 16.76], [6.297, 4.102, 20.633], [8.0, 5.108, 18.834], [2.796, 6.625, 20.826], [2.804, 1.668, 12.533], [4.546, 5.512, 21.116], [1.045, 0.263, 21.102], [8.05, 6.951, 22.637], [3.458, 8.316, 17.362], [9.796, 1.382, 20.816], [2.82, 0.655, 16.916], [6.17, 7.692, 18.247], [2.71, 3.095, 15.566], [4.557, 5.3, 19.042], [4.544, 9.391, 22.574], [4.546, 6.95, 22.64], [1.048, 5.402, 19.019], [6.293, 9.354, 20.621], [4.544, 4.137, 22.586], [9.796, 6.628, 20.815], [4.544, 1.695, 22.631], [9.796, 9.357, 20.619], [6.297, 8.1, 22.207], [4.674, 6.662, 17.467], [6.482, 2.309, 17.364], [2.796, 9.352, 20.62], [6.399, 9.681, 18.311], [9.802, 9.799, 18.28], [9.169, 3.607, 16.703], [10.125, 7.996, 13.009], [1.045, 5.511, 21.115], [9.796, 8.099, 22.202], [1.047, 4.137, 22.587], [1.046, 1.694, 22.633], [4.211, 2.998, 17.987], [2.796, 8.1, 22.208], [2.795, 1.378, 20.815], [1.595, 0.434, 14.53], [4.789, 1.961, 16.276], [9.796, 2.844, 22.215], [6.296, 2.844, 22.213], [2.373, 4.283, 13.07], [1.1, 1.642, 16.171], [8.045, 4.137, 22.589], [2.039, 8.166, 15.247], [2.794, 4.101, 20.632], [6.017, 5.225, 16.897], [5.36, 3.36, 14.873], [4.544, 0.262, 21.101], [1.041, 6.95, 22.637], [6.296, 1.378, 20.819], [9.545, 4.832, 15.241], [2.668, 4.147, 18.497], [8.046, 1.695, 22.635], [4.08, 9.076, 15.438], [0.925, 8.467, 17.974], [2.864, 5.671, 17.13], [9.969, 6.035, 17.0], [1.044, 9.39, 22.573], [9.924, 4.348, 18.386], [8.046, 0.265, 21.102], [4.582, 10.426, 19.016], [8.415, 8.572, 17.483], [1.4, 6.995, 16.694], [2.796, 2.844, 22.211], [1.24, 10.235, 11.861], [1.294, 8.967, 13.406], [6.86, 9.274, 12.019], [7.036, 1.294, 13.03], [1.064, 3.05, 17.89], [5.913, 5.395, 14.704], [5.844, 2.82, 12.912], [7.883, 6.694, 17.251], [1.024, 0.285, 19.064], [5.077, 7.373, 15.538]]}, "structure_after_r2SCAN": {"cell_angstrom": [10.5, 10.5, 28.0], "elements": "O O Si O Si O O O O O Si Si O O O O O O O Si O O Si O O O O O Si O O O O Si O Si O Si O O Si O O O Si O O O Si O Si Si Si Si Si O O O O O O O O O Si Si Si Si O Si O Si Hf O O O Hf Hf O O O O O O Hf Hf O O O O O O O O O O O O O O O Hf Hf O O Hf Hf O O Hf Hf O O O Hf O O Hf Hf Hf O Hf O O O O O Hf O O Hf Hf O Hf O O O O Hf Hf O O Hf Hf O Sc O O O Sc Sc Sc O O", "tags": "0001001101111000001110110011010100000101011001001011111111001111100000001122122121212221211112212222221121111222212211221121211222112111121211121111111111", "positions_angstrom": [[3.497, 2.172, 6.458], [4.709, 10.22, 8.785], [0.591, 2.062, 8.82], [7.466, 2.597, 9.372], [2.102, 1.363, 6.468], [1.678, 7.81, 5.36], [0.816, 2.135, 10.406], [5.619, 0.912, 10.974], [9.574, 1.588, 8.476], [8.317, 0.604, 10.8], [6.855, 3.964, 9.937], [-0.006, 6.822, 12.204], [5.779, 3.743, 11.124], [1.025, 2.388, 5.803], [9.637, 4.157, 6.551], [4.038, 8.484, 6.012], [7.383, 0.137, 8.427], [5.687, 0.768, 6.618], [5.244, 7.808, 10.662], [7.999, 5.337, 12.231], [10.074, 6.485, 10.682], [10.448, 8.305, 9.093], [4.581, 1.006, 9.735], [8.086, 4.722, 10.756], [1.365, 6.654, 7.741], [8.922, 6.267, 8.172], [7.895, 7.852, 10.001], [2.433, 7.98, 9.978], [2.509, 8.99, 6.118], [7.722, 6.412, 15.168], [2.26, 10.498, 5.593], [3.086, 0.923, 10.217], [4.19, 7.248, 8.389], [8.236, 1.189, 9.295], [9.948, 6.637, 5.825], [6.011, 10.142, 7.759], [7.526, 5.428, 6.131], [3.886, 7.219, 9.981], [5.747, 3.474, 6.533], [0.863, 5.742, 15.047], [4.978, 2.168, 7.073], [7.342, 4.436, 13.414], [9.53, 5.6, 12.904], [4.911, 2.234, 8.716], [9.001, 5.64, 6.68], [7.119, 6.71, 12.228], [5.216, 6.1, 6.493], [1.629, 1.094, 8.017], [1.587, 4.329, 14.512], [0.963, 3.523, 8.18], [2.971, 5.854, 12.426], [9.289, 7.213, 9.439], [6.995, 0.401, 11.743], [2.84, 0.928, 13.636], [6.775, 7.928, 11.186], [3.494, 5.885, 10.868], [4.222, 6.105, 13.387], [1.626, 6.877, 12.466], [6.573, 4.87, 8.586], [2.074, 9.091, 7.671], [4.17, 1.26, 14.475], [3.2, 9.818, 13.411], [0.201, 3.421, 14.623], [5.306, 10.634, 16.418], [1.861, 1.198, 11.196], [6.244, 4.941, 6.979], [4.938, 7.596, 7.021], [1.471, 7.997, 8.666], [6.199, 8.6, 7.293], [1.042, 6.544, 6.142], [1.518, 5.007, 5.858], [0.704, 3.779, 6.578], [2.459, 10.277, 18.324], [7.827, 0.647, 18.817], [6.07, 7.153, 20.638], [9.57, 4.63, 20.448], [5.936, 4.348, 18.283], [7.82, 6.037, 20.93], [7.816, 9.916, 22.384], [9.919, 0.873, 16.57], [6.07, 4.628, 20.447], [7.776, 5.617, 18.682], [2.569, 7.152, 20.64], [2.67, 1.95, 12.418], [4.319, 6.038, 20.93], [0.818, 0.79, 20.916], [7.823, 7.478, 22.45], [3.274, 8.747, 17.251], [9.569, 1.909, 20.63], [2.656, 1.068, 16.78], [5.95, 8.137, 18.074], [2.54, 3.499, 15.538], [4.338, 5.786, 18.868], [4.317, 9.917, 22.388], [4.32, 7.477, 22.454], [0.841, 5.914, 18.813], [6.067, 9.881, 20.435], [4.318, 4.664, 22.4], [9.57, 7.155, 20.628], [4.317, 2.222, 22.445], [9.57, 9.884, 20.433], [6.07, 8.627, 22.021], [4.475, 7.096, 17.271], [6.269, 2.718, 17.308], [2.569, 9.878, 20.434], [6.202, 10.123, 18.181], [9.584, 10.236, 18.121], [8.895, 4.014, 16.62], [10.024, 8.174, 12.892], [0.818, 6.038, 20.929], [9.57, 8.625, 22.016], [0.82, 4.664, 22.401], [0.819, 2.221, 22.447], [4.015, 3.458, 17.882], [2.569, 8.627, 22.021], [2.568, 1.904, 20.629], [1.43, 0.817, 14.451], [4.59, 2.322, 16.221], [9.569, 3.371, 22.028], [6.069, 3.37, 22.027], [2.208, 4.521, 13.026], [0.89, 2.023, 16.087], [7.818, 4.663, 22.403], [1.806, 8.529, 15.183], [2.568, 4.628, 20.445], [5.829, 5.651, 16.722], [5.272, 3.661, 14.797], [4.318, 0.788, 20.915], [0.814, 7.476, 22.451], [6.069, 1.905, 20.632], [9.301, 5.165, 15.108], [2.452, 4.604, 18.308], [7.819, 2.222, 22.449], [3.904, 9.496, 15.352], [0.713, 8.897, 17.862], [2.674, 6.1, 16.943], [9.718, 6.453, 16.835], [0.818, 9.916, 22.387], [9.694, 4.821, 18.235], [7.819, 0.791, 20.915], [4.364, 10.913, 18.846], [8.188, 9.016, 17.35], [1.145, 7.368, 16.614], [2.569, 3.37, 22.025], [1.148, 10.408, 11.772], [1.103, 9.261, 13.358], [6.863, 9.31, 12.013], [7.015, 1.338, 13.035], [0.832, 3.513, 17.758], [5.811, 5.679, 14.556], [5.882, 2.916, 12.964], [7.647, 7.144, 17.06], [0.81, 0.772, 18.866], [4.908, 7.817, 15.383]]}, "run_times": ["melt and quench of 2 cells with the learned potential PET-MAD, 64 runs (154 atoms): 1,883 to 4,346 s each on 4 vCPUs (AMD EPYC, Intel Xeon).", "r²SCAN relaxation, 128 runs (154 atoms): 101 to 874 s each on 16 vCPUs (AMD EPYC, Intel Xeon).", "HSE06 single point, 4 runs (154 atoms): 328 to 434 s each on 16 vCPUs (AMD EPYC)."]}